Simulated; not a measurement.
{"formula": "RbPdF4", "space_group": "C2/c", "property": "magnetic ordering temperature, exchange couplings and magnons", "method": {"name": "r²SCAN fit to collinear orders' energies, with a classical Monte Carlo", "program": "The DFT code and UppASD 6.0.2", "known_error": "On insulators in our tests, it came within a quarter of the measured ordering temperature for 8 of 17, and was mostly too high."}, "notes": ["The couplings are from the energies of collinear orders, with the relaxed crystal held. 20 runs were made, in cells of up to 24 atoms. The k-meshes have 60 to 120 points.", "The Curie–Weiss temperature is much rougher than an ordering temperature, and can have the wrong sign where couplings compete.", "A coupling's neighbours are the number of such pairs that an atom of its first site has, on average.", "With the same couplings, quantum spins S would have mean-field and Curie–Weiss temperatures (S + 1)/S times as large as these classical ones.", "The remaining notes are on the crystal's structure and ground state.", "r²SCAN can choose the wrong magnetic order, or give one to a crystal that really has none."], "caution": "Some of these results are doubtful; see the notes after them.", "structure": {"cell": {"a": 13.933, "b": 5.624, "c": 5.376, "beta": 114.53}, "sites": [["Rb", "4e", 0, 0.2362, 0.25], ["Pd", "4c", 0.25, 0.25, 0], ["F", "8f", 0.1019, 0.3204, 0.8775], ["F", "8f", 0.2116, 0.0775, 0.6467]], "relaxed_in": "r²SCAN", "starting_structure": "a calculated one from the Alexandria database"}, "values": {"neel_temperature_K": 66, "mean_field_temperature_K": 178, "curie_weiss_temperature_K": -206, "model_keeps_the_order": true, "magnon_bandwidth_meV": 99, "fastest_magnon_speed_km_per_s": 36, "mean_spins_with_what_they_induce_μB": {"Pd": 1.0}, "chief_couplings": [{"pair": "Pd–Pd", "distance_Å": 3.89, "neighbours": 4, "spins": "opposed", "J_meV": -12.4}, {"pair": "Pd–Pd", "distance_Å": 7.78, "neighbours": 2, "spins": "parallel", "J_meV": -1.8}]}, "ground_state": {"method": "r²SCAN", "program": "dft", "energy_above_hull_meV_per_atom": 35, "magnetic_order": "antiferromagnetic"}, "notes_on_the_results": {"notes": ["They are fitted to E = −Σ J e·e over pairs of unit vectors, so a positive J favours parallel spins. There are 9 couplings, out to 7.8 Å, which take in those of longer bonds. Of the couplings, 7 are too small to tell from none, and taken as none. The fit has no separate term for one bond within that reach, at 7.78 Å, so its coupling is either missing or taken in by others. The fit misses the energies by 1.0 meV per spin, where those energies span 51 meV per spin. With only 7 of the couplings it misses by 1.5, so the others may be standing in for something else, and the results are rough.", "All of one atom's couplings add up to: Pd +46.1 meV. In such a sum each counts as positive where it favours this order. In the model, parallel spins lie 50 meV per spin above this order, with the structure held.", "In the model this order is stable against every small turn, so no spiral, canting or other order lies lower.", "In one direction its order has next to no stiffness, since its layers or chains are hardly coupled or since couplings cancel, and a lone layer or chain of such spins never quite orders. So the Monte Carlo's figure is only an estimate: the temperature at which the order spreads across the finite sample that was simulated, or across one of its layers. Whether and where the real crystal orders would depend on its anisotropy and on quantum fluctuations, which are left out.", "The magnons are from linear spin-wave theory without anisotropy. The long waves' speed in the slowest direction couldn't be settled.", "The remaining notes are on the crystal's structure and ground state.", "Without a U, the gap in r²SCAN of a compound with moments on an open d shell can be several times too narrow."]}, "run_times": {"this_property": ["r²SCAN single point, 19 runs (spin-polarised): from 10 s (12 atoms, 120 k-points) to 43 s (24 atoms, 60 k-points) on 16 vCPUs, summing to 7.2 min.", "r²SCAN single point (12 atoms, 120 k-points, spin-polarised): 22 s on 4 vCPUs (Intel Xeon).", "UppASD, classical Heisenberg Monte Carlo temperature scan with the model's ground state and spin waves (4 spins and 12 couplings per cell, supercells of some thousands of spins): 40 s on 16 vCPUs (AMD EPYC).", "Together these used 2.1 vCPU-hours."]}}